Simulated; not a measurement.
{"material": "amorphous Al₆₁Si₂₃Y₁₆ oxide", "family": "amorphous high-κ oxides", "design": {"base": "Al", "second": "Si", "second_percent": 23, "third": "Y", "third_percent": 16, "fourth": null, "fourth_percent": 0, "nitrogen": 0}, "nominal_atomic_percent": {"Al": 23.33, "O": 61.76, "Si": 8.8, "Y": 6.12}, "method": "One cell of this glass, which learned potentials quenched from the melt and DFT then relaxed. One cell's values scatter about the glass's. Springs kept the hot anions from pairing. So fast a quench leaves more disorder than a real glass has, and the composition may really crystallise or unmix. VASP then calculated the cells in r²SCAN+rVV10 at one k-point, without spin. A cell counts as relaxed if no force is over 0.15 eV/Å. A learned potential proposes how the ions follow a strain or a field, and directions in which it slides are pinned. That can leave one cell's modulus a fifth too high. The moduli are Voigt's averages, an upper bound. Neighbours are counted within 1.32 times the cation's usual distance to its three nearest anions, and their means are over the cations. The mean bond length averages each kind of bond's median. The formation energy is from the elements' crystals and molecules, whose runs had their own cutoff and k-meshes, with no correction. The electrons' responses are plain r²SCAN's. The spectrum is of independent electrons on a finer mesh, with the empty bands raised by HSE06's shift. Tauc's line is fitted where α is 30,000 to 200,000 per cm, and no gap is given where it ends well below the cells' lowest transitions. The index is at 633 nm, from ε∞ in a finite field, with that spectrum's dispersion.", "check_against_measurements": {"summary": "Against measurements on dense films and bulk glasses of oxides and oxynitrides, this method's mean error, and its root-mean-square error in a change, were: density 1% low and 5% (45 cases); Young's modulus 18% low and 21% (29 cases); index 1% high and 3% (34 cases); dielectric constant κ 3% low and 37% (76 cases); Tauc gap 13% low and 23% (31 cases, and 1 with no value). Over amorphous materials of all sorts, they were 1% high and 2% for 50 bond lengths, and 1% high and 13% for 53 coordination numbers. No formation energy or thermal conductivity was compared.", "properties": {"density": {"bar": "met", "least_change_taken_as_resolved": "12%"}, "Young's modulus": {"bar": "missed, with an error in a change of 21% (23% among films), against a bar of 11% and 64% for predicting no change", "least_change_taken_as_resolved": "26%"}, "refractive index": {"bar": "missed, with an error in a change of 4.1% among films, against a bar of 3.5% and 19% for predicting no change", "least_change_taken_as_resolved": "7%"}, "dielectric constant κ": {"bar": "missed, with an error in a change of 37% (45% among films), against a bar of 15% and 90% for predicting no change", "least_change_taken_as_resolved": "57%"}, "Tauc gap": {"bar": "missed, with an error in a change of 23%, against a bar of 9% and 39% for predicting no change", "least_change_taken_as_resolved": "26%"}, "mean bond length": {"bar": "missed, with an error in a change of 2.7% among films, against a bar of 2% and 22% for predicting no change", "least_change_taken_as_resolved": "4%"}, "mean coordination number": {"bar": "missed, with an error in a change of 13% (15% among films), against a bar of 10% and 69% for predicting no change", "least_change_taken_as_resolved": "17%"}}}, "atoms_in_the_cell": {"Al": 24, "O": 63, "Si": 9, "Y": 6}, "density_g_per_cm3": 3.423, "youngs_modulus_gpa": 127.943, "mean_coordination": 4.769, "mean_bond_length_angstrom": 1.89, "formation_energy_ev_per_atom": -3.254, "bulk_modulus_gpa": 105.075, "shear_modulus_gpa": 49.32, "failures": [], "structure_from_the_learned_potential": {"cubic_cell_side_angstrom": 10.612, "positions_angstrom": {"Al": [[2.882, 7.134, 1.454], [3.259, 4.707, 6.651], [0.324, 3.533, 6.305], [8.753, 4.031, 1.12], [8.098, 4.206, 8.3], [3.179, 0.456, 4.182], [7.114, 2.035, 2.888], [0.834, 5.874, 3.981], [8.458, 1.719, 6.499], [9.223, 7.041, 2.032], [5.37, 2.603, 9.003], [1.107, 4.435, 1.384], [9.676, 9.541, 7.763], [2.729, 6.883, 8.783], [10.564, 8.282, 5.098], [8.424, 7.114, 9.219], [7.059, 10.109, 8.621], [2.53, 2.526, 0.163], [5.435, 6.307, 5.446], [2.077, 9.602, 6.944], [10.486, 3.566, 9.357], [5.615, 5.688, 8.613], [9.122, 9.299, 0.702], [7.149, 1.105, 0.346]], "O": [[6.277, 4.089, 9.006], [1.834, 0.845, 0.005], [8.162, 5.446, 2.31], [2.29, 5.737, 7.576], [4.336, 6.183, 1.577], [10.361, 9.674, 4.008], [3.211, 8.743, 0.558], [1.62, 0.927, 3.521], [6.807, 6.537, 9.53], [10.141, 6.989, 3.572], [8.545, 5.505, 5.093], [6.302, 0.629, 1.91], [2.671, 0.563, 7.577], [10.229, 1.875, 9.517], [1.495, 7.23, 5.085], [5.642, 9.411, 9.604], [8.254, 8.676, 8.425], [4.154, 7.233, 4.829], [5.036, 5.339, 6.92], [2.534, 3.278, 1.737], [3.743, 4.405, 5.002], [6.479, 1.308, 9.329], [3.721, 1.595, 5.365], [2.791, 9.517, 5.221], [5.392, 10.279, 4.346], [3.791, 0.043, 2.566], [2.721, 8.574, 8.19], [7.834, 9.539, 4.851], [8.047, 10.345, 10.415], [4.025, 2.163, 10.02], [6.092, 10.078, 7.006], [0.413, 9.404, 6.562], [6.759, 7.24, 5.99], [10.031, 2.098, 5.773], [2.514, 8.171, 2.942], [8.221, 5.883, 7.693], [9.396, 7.682, 6.213], [10.375, 5.799, 0.992], [0.573, 4.314, 4.739], [5.708, 8.682, 2.23], [4.31, 6.52, 9.36], [8.574, 8.879, 2.389], [0.17, 8.277, 0.975], [1.358, 3.823, 10.252], [5.526, 2.748, 3.333], [7.066, 1.296, 5.376], [8.907, 4.211, 9.96], [0.126, 9.916, 9.176], [7.63, 2.622, 1.208], [4.458, 2.69, 7.444], [8.045, 3.327, 3.801], [7.577, 3.151, 6.99], [10.281, 3.468, 1.862], [6.168, 5.197, 4.209], [2.053, 3.135, 6.826], [8.456, 7.593, 0.417], [1.875, 5.651, 2.533], [10.285, 0.131, 1.023], [10.071, 3.989, 7.735], [8.583, 0.335, 7.542], [1.915, 6.664, 10.456], [8.603, 0.869, 3.198], [10.233, 6.952, 9.169]], "Si": [[3.146, 1.913, 6.832], [2.837, 8.007, 4.512], [0.317, 6.976, 10.585], [8.214, 6.632, 6.24], [8.81, 9.916, 3.612], [5.342, 10.126, 2.679], [0.223, 0.572, 10.149], [7.751, 4.908, 3.833], [6.563, 10.336, 5.513]], "Y": [[4.087, 4.409, 2.849], [10.45, 2.143, 3.609], [5.64, 7.654, 0.345], [5.73, 3.124, 5.487], [1.634, 9.952, 1.9], [3.678, 10.127, 9.565]]}}, "structure_relaxed_by_dft": {"cubic_cell_side_angstrom": 10.581, "positions_angstrom": {"Al": [[2.854, 7.094, 1.457], [3.264, 4.685, 6.659], [0.304, 3.53, 6.263], [8.737, 4.046, 1.113], [8.082, 4.185, 8.265], [3.265, 0.441, 4.163], [7.096, 2.048, 2.864], [0.824, 5.871, 3.974], [8.435, 1.685, 6.468], [9.193, 7.047, 2.037], [5.353, 2.594, 8.979], [1.096, 4.421, 1.381], [9.627, 9.432, 7.709], [2.725, 6.863, 8.767], [10.532, 8.281, 5.089], [8.386, 7.074, 9.212], [7.046, 10.067, 8.59], [2.526, 2.512, 0.167], [5.409, 6.277, 5.435], [2.095, 9.577, 6.929], [10.469, 3.564, 9.299], [5.627, 5.663, 8.611], [9.139, 9.292, 0.675], [7.137, 1.112, 0.32]], "O": [[6.279, 4.059, 8.982], [1.836, 0.835, 10.54], [8.138, 5.45, 2.31], [2.277, 5.725, 7.555], [4.318, 6.149, 1.591], [10.288, 9.691, 4.036], [3.233, 8.694, 0.556], [1.671, 0.891, 3.529], [6.805, 6.453, 9.605], [10.11, 7.006, 3.58], [8.528, 5.52, 5.097], [6.294, 0.631, 1.876], [2.661, 0.568, 7.576], [10.23, 1.867, 9.411], [1.484, 7.218, 5.078], [5.656, 9.371, 9.609], [8.185, 8.616, 8.401], [4.137, 7.199, 4.81], [5.044, 5.322, 6.919], [2.498, 3.253, 1.749], [3.742, 4.398, 5.007], [6.459, 1.288, 9.265], [3.725, 1.598, 5.37], [2.807, 9.49, 5.219], [5.295, 10.295, 4.321], [3.796, 0.056, 2.487], [2.73, 8.553, 8.18], [7.716, 9.487, 4.775], [8.057, 10.339, 10.363], [4.041, 2.151, 10.031], [6.021, 10.027, 6.987], [0.435, 9.386, 6.547], [6.718, 7.245, 5.962], [9.998, 2.084, 5.738], [2.508, 8.154, 2.934], [8.143, 5.876, 7.68], [9.348, 7.725, 6.233], [10.332, 5.78, 0.997], [0.561, 4.31, 4.707], [5.74, 8.641, 2.275], [4.306, 6.489, 9.335], [8.571, 8.862, 2.358], [0.205, 8.264, 0.969], [1.36, 3.812, 10.214], [5.505, 2.72, 3.329], [7.029, 1.275, 5.365], [8.899, 4.196, 9.921], [0.054, 9.837, 9.175], [7.608, 2.634, 1.185], [4.399, 2.734, 7.452], [8.027, 3.325, 3.797], [7.562, 3.122, 6.966], [10.245, 3.447, 1.856], [6.154, 5.183, 4.203], [2.014, 3.13, 6.8], [8.48, 7.586, 0.408], [1.853, 5.652, 2.519], [10.274, 0.171, 1.026], [10.023, 4.007, 7.689], [8.547, 0.275, 7.479], [1.907, 6.629, 10.426], [8.546, 0.879, 3.182], [10.197, 6.916, 9.122]], "Si": [[3.113, 1.919, 6.819], [2.83, 7.989, 4.503], [0.308, 6.954, 10.546], [8.17, 6.65, 6.238], [8.745, 9.894, 3.59], [5.336, 10.1, 2.64], [0.218, 0.566, 10.09], [7.736, 4.907, 3.837], [6.489, 10.3, 5.492]], "Y": [[4.071, 4.378, 2.852], [10.448, 2.078, 3.578], [5.611, 7.615, 0.385], [5.715, 3.11, 5.486], [1.663, 9.938, 1.878], [3.707, 10.1, 9.549]]}}, "run_times": ["melt and quench on the learned potential PET-MAD-S 1.6 (with VASP's single points, to correct its pressure), 6 runs (102 atoms): 3,258 to 3,677 s each on 4 vCPUs (Intel Xeon).", "r²SCAN+rVV10 relaxation in VASP, 6 runs (102 atoms): 226 to 621 s each on 16 vCPUs (AMD EPYC, Intel Xeon).", "r²SCAN response to a field in VASP, 4 runs (102 atoms): 837 to 2,421 s each on 16 vCPUs (AMD EPYC).", "r²SCAN+rVV10 force constants in VASP, 4 runs (102 atoms): 385 to 731 s each on 16 vCPUs (AMD EPYC, Intel Xeon).", "r²SCAN+rVV10 elastic constants in VASP, 6 runs (102 atoms): 620 to 1,305 s each on 16 vCPUs (AMD EPYC, Intel Xeon).", "HSE06 levels in VASP, 4 runs (102 atoms): 115 to 212 s each on 16 vCPUs (AMD EPYC, Intel Xeon).", "r²SCAN optical spectrum in VASP, 4 runs (102 atoms): 617 to 811 s each on 16 vCPUs (AMD EPYC)."]}